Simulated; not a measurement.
{"formula": "Nb2Co2Pt", "space_group": "P4/mbm", "property": "magnetic moments under pressure", "method": {"name": "r²SCAN, from cells of slightly less and more volume with the shape and atoms relaxed, at 0 K", "program": "dft", "known_error": "In our tests of r²SCAN on three strongly magnetic metals, the net moment's fall with pressure was within 12% of the measured one in two of them, but three times too small in YFe₂, and in 29 crystals whose d ln m/d ln V was 1 or more, another meta-GGA found no magnetic order in half, and typically differed by a factor of two in the rest."}, "notes": ["The values leave out spin–orbit coupling.", "The remaining notes are on the crystal's structure and ground state.", "r²SCAN puts the magnetic metals Cr, Fe and Co too low in energy beside many of their compounds, so one that has been made can seem unstable, most of all where that element is among its competing phases.", "r²SCAN can give a metal moments that are too large, or that the real one lacks, and can choose the wrong order."], "structure": {"cell": {"a": 6.866, "c": 3}, "sites": [["Nb", "4g", 0.1726, 0.6726, 0], ["Co", "4h", 0.3713, 0.8713, 0.5], ["Pt", "2b", 0, 0, 0.5]], "relaxed_in": "r²SCAN", "starting_structure": "a calculated one from the Open Quantum Materials Database"}, "values": {"log_moment_slope_with_log_volume": 5.96, "hydrostatic_bulk_modulus_GPa": 223}, "ground_state": {"method": "r²SCAN", "program": "dft", "energy_above_hull_meV_per_atom": 21, "magnetic_order": "antiferromagnetic"}, "notes_on_the_results": {"notes": ["With 2% less and more volume (steps of 0.02 in ln V), and the shape and atoms relaxed, in the same magnetic order, the pressure changes by +4.69 and −4.25 GPa, which is a bulk modulus of 223 GPa. Each 1% of volume changes a by 0.31% and c by 0.37%.", "The integral of the spin density's size, which is 0.35 μB per atom, changes by −11.77% when squeezed and by +12.05% when stretched, so d ln m/d ln V is 5.96."]}, "run_times": {"this_property": ["r²SCAN relaxation in a fixed cell, 5 runs (10 atoms, 600 k-points, spin-polarised): from 15 s (1 step) to 40 s (3 steps) on 16 vCPUs (AMD EPYC), summing to 2.4 min."]}}